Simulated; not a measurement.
{"formula": "BaCr2Se4", "space_group": "Pmmn", "property": "refractive index and optical absorption", "method": {"name": "r²SCAN+rVV10 by independent particles, moved to HSE06's gap, without excitons, local fields, phonons or spin–orbit coupling", "program": "dft", "known_error": "We have no test on magnets, and in our tests on 54 other crystals with direct gaps over 1.2 eV, it missed the refractive index measured below the gap by 3% on average."}, "notes": ["In a magnet one shift for all transitions is crude, and those within an ion's own shell, which colour many such crystals, are missing.", "HSE06 can open a false gap in a magnetic chalcogenide, pnictide or intermetallic compound of V, Cr, Fe, Co or Ni that is really a metal, or make a real gap far too wide: in one of our tests three times the measured one.", "The onsets share the error of HSE06's gap. In our tests on 44 magnetic insulators of 3d metals, HSE06 missed the measured gap, mostly an edge of absorption, by 0.7 eV on average, and was usually too wide.", "The remaining notes are on the crystal's structure and ground state.", "Without a U, the gap in r²SCAN+rVV10 of a compound with moments on an open d shell can be several times too narrow.", "r²SCAN+rVV10 can choose the wrong magnetic order, or give one to a crystal that really has none."], "caution": "The crystal's structure or ground state is in some doubt; see the notes after the results.", "structure": {"origin_choice": 2, "cell": {"a": 7.454, "b": 14.934, "c": 6.47}, "sites": [["Ba", "2a", 0.25, 0.25, 0.1408], ["Ba", "2b", 0.25, 0.75, 0.4743], ["Cr", "4c", 0, 0, 0], ["Cr", "4e", 0.25, 0.0008, 0.4958], ["Se", "4e", 0.25, 0.0914, 0.8238], ["Se", "4e", 0.25, 0.5908, 0.1588], ["Se", "8g", 0.0004, 0.5924, 0.6664]], "relaxed_in": "r²SCAN+rVV10", "starting_structure": "a guess, made by putting other elements into another crystal's structure, and relaxing or resizing it with learned potentials"}, "values": {"refractive_index_at_long_wavelengths": 2.81, "electronic_permittivity": 7.87, "refractive_index_at_589_nm": 3.52, "refractive_index_at_589_nm_by_polarisation": {"along a": 3.52, "along b": 3.27, "along c": 3.77}, "birefringence_at_long_wavelengths": 0.178, "birefringence_at_589_nm": 0.504, "abbe_number": null, "onset_of_direct_absorption_at_1_per_μm_eV": 1.96, "onset_above_band_gap_eV": 0.22, "onset_of_direct_absorption_at_10_per_μm_eV": 2.2, "direct_absorption_at_589_nm_per_μm": 6.6, "efficiency_of_an_ideal_solar_cell_0.5_μm_thick_by_direct_absorption_percent": 21.9}, "ground_state": {"method": "r²SCAN+rVV10", "program": "dft", "energy_above_hull_meV_per_atom": 0, "magnetic_order": "antiferromagnetic", "kind_of_order_is_decided_in_this_method": false}, "notes_on_the_results": {"notes": ["Every transition is moved up by 0.41 eV, which makes the least direct gap 1.75 eV, as in HSE06. That is also its band gap, to within 0.02 eV.", "The transition across r²SCAN+rVV10's least direct gap, at Γ, is weak: its Kane energy 2|p|²/m is 0.02 eV, as a mean over polarisations (0.00 along a, 0.00 along b and 0.06 along c). That is summed over the 2 transitions within about 0.03 eV of the lowest. The first transition at that point whose mean Kane energy is 1 eV or more lies 1.07 eV higher.", "Some polarisation reaches 1 per μm at 1.94 eV, and at 2.14 eV all of them do, a spread of 0.20 eV. By axis, it is first reached at 1.96 eV along a, 2.14 eV along b and 1.94 eV along c.", "Up to 9 eV, the mean ε₂, smoothed by 0.1 eV, has peaks of 8.2 at 2.9 eV, 8.6 at 4.4 eV and 6.9 at 5.9 eV.", "Light of 589 nm lies above the direct gap, so the index there is the real part of a complex one, which we haven't tested and which can change fast with the wavelength. The mean index doesn't rise from 656 nm to 486, where it is 3.35 and 3.19, so it has no Abbe number.", "Sunlight (AM1.5G) offers 21.3 mA/cm² above the band gap of 1.74 eV, of which a film 500 nm thick on a mirror, with no reflection at its front, absorbs 16.6. With only the radiative loss of a perfect absorber with that gap, a film's efficiency would be 21.9%.", "The remaining notes are on the crystal's structure and ground state.", "The magnetic order is undecided, since the lowest states are too close to rank with confidence.", "The gap depends on the order: in r²SCAN+rVV10 and on the same k-points, another state, with a net moment of 6.0 μB per formula unit, has a gap that is 0.22 eV narrower."]}, "run_times": {"this_property": ["HSE06 single point with band energies (28 atoms, 18 k-points, bands at 8 k-points, spin-polarised): 2.2 min on 32 vCPUs (AMD EPYC).", "PBEsol+U single point (28 atoms, 4 k-points, spin-polarised): 19 s on 4 vCPUs (AMD EPYC).", "HSE06 single point (28 atoms, 18 k-points, spin-polarised): 67 s on 32 vCPUs (AMD EPYC).", "r²SCAN+rVV10 single point with independent-particle optics (28 atoms, 60 k-points, 30-point k-mesh for the optics, 394 bands, k·p interpolation between the k-points, spin-polarised): 2.9 min on 16 vCPUs (AMD EPYC).", "r²SCAN+rVV10 single point with independent-particle optics (28 atoms, 60 k-points, 1 k-point for the optics, 102 empty bands, spin-polarised): 3.0 min on 16 vCPUs (AMD EPYC).", "Together these used 3.4 vCPU-hours."]}}